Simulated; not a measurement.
{"formula": "In3CrF6", "space_group": "P4/mnc", "property": "relaxed structure and formation energy", "method": {"name": "r²SCAN+U (U = 1 eV on Cr)", "program": "dft", "known_error": "On oxides and halides with a U in our tests, it missed measured formation enthalpies by 0.03 eV per atom and volumes by 1% on average. Its competing phases and elements may have used any of our builds. Put on one zero, their energies agreed within 0.13 meV per atom in nine of ten, but about one magnetic run in fifty ended in another state."}, "notes": ["A learned potential took the relaxation's first steps, and DFT finished it. No distortion of lower symmetry was looked for, except any that an order of spins or orbitals brings, so the crystal may be unstable against one.", "The hull is built from a list of measured and predicted phases of these elements, in the same method. Most of those were relaxed by a learned potential and then loosely by DFT, which in a few left the potential's cell as it was.", "The energies of the metals with a U, and of O₂, F₂ and Cl₂, each have a shift that is fitted to measured formation enthalpies.", "In our tests on fluorides of Cr and Co, the method favoured the metal's higher valence by about 0.2 eV per metal atom, which bears on the energy above the hull.", "A label such as In1 counts that element's sites, in the structure's order.", "The formation energy is relative to tetragonal In, Cr's fitted energy and F₂'s fitted energy.", "In our tests on five chlorides and bromides, the gap in r²SCAN with a U was up to 1.5 eV too narrow. We have tested no fluoride, whose gap may be several eV too narrow.", "r²SCAN+U can choose the wrong magnetic order, or give one to a crystal that really has none."], "caution": "Some of these results are doubtful; see the notes after them.", "structure": {"cell": {"a": 6.192, "c": 9.081}, "sites": [["In", "2a", 0, 0, 0], ["In", "4d", 0, 0.5, 0.25], ["Cr", "2b", 0, 0, 0.5], ["F", "4e", 0, 0, 0.2884], ["F", "8h", 0.2196, 0.3673, 0]], "relaxed_in": "r²SCAN+U (U = 1 eV on Cr)", "before_relaxation": {"source": "a calculated one from the Alexandria database", "space_group": "P4/mnc", "cell": {"a": 6.328, "c": 9.174}, "sites": [["In", "2a", 0, 0, 0], ["In", "4d", 0, 0.5, 0.25], ["Cr", "2b", 0, 0, 0.5], ["F", "4e", 0, 0, 0.2862], ["F", "8h", 0.2211, 0.3644, 0]]}}, "values": {"formation_energy_eV_per_atom": -2.271, "energy_above_hull_meV_per_atom": 78, "band_gap_eV": 1.99, "gap_is_direct": false, "least_direct_gap_eV": 2.47, "density_g_per_cm3": 4.87, "volume_Å3_per_atom": 17.41, "magnetic_order": "antiferromagnetic", "kind_of_order_is_decided_in_this_method": false, "net_moment_μB_per_formula_unit": 0.0, "dimensions_of_bonding": 3, "is_polar": false, "nearest_neighbours_Å": {"Cr–F": 1.92, "In–F": 2.62}, "neighbours": {"In1": "6 F (2 at 2.62 and 4 at 2.65 Å) [InF₆ octahedron]", "In2": "8 F (4 at 2.77 and 4 at 3.12 Å) [4 more F at 3.65 Å]", "Cr": "6 F at 1.92 Å [CrF₆ octahedron]", "F1": "1 Cr at 1.92 Å and 5 In (1 at 2.62 and 4 at 3.12 Å)", "F2": "1 Cr at 1.92 Å and 3 In (1 at 2.65 and 2 at 2.77 Å)"}, "shortest_distances_of_other_pairs_Å": {"In–In": 3.84, "In–Cr": 3.84}, "lowest_mixture_of_other_formulas": [{"formula": "InF2", "space_group": "C2/c", "share_of_atoms": 0.45, "formation_energy_eV_per_atom": -2.512, "structure_is_from": "Alexandria"}, {"formula": "CrF3", "space_group": "R-3c", "share_of_atoms": 0.4, "formation_energy_eV_per_atom": -3.044, "structure_is_from": "the Materials Project"}, {"formula": "In", "share_of_atoms": 0.15}], "energy_above_that_mixture_meV_per_atom": 78}, "notes_on_the_results": {"notes": ["The lowest orders that were compared lie within 1 meV per magnetic atom of each other, so in this method the crystal would order only below about 10 K, if at all, unless other pairs of spins couple more strongly.", "Through its 6 F, In1 shares edges with 8 In, and corners with 6 Cr. Through its 8 F, In2 shares edges with 10 In and 4 Cr, and corners with 4 In. Through its 6 F, Cr shares edges with 8 In, and corners with 6 In.", "Another structure of this formula, one from Alexandria in space group R-3, lies 57 meV per atom below the crystal. That structure has a formation energy of −2.328 eV per atom and 16.5 Å³ per atom, and is listed with 20 atoms in its primitive cell. On its own mesh of k-points, that structure's gap is 1.5 eV in r²SCAN+U (a full calculation may find another magnetic order, and a gap that differs by about 1 eV).", "The magnetic order is undecided, since the lowest states are too close to rank with confidence.", "Occupations of the d shells' natural orbitals, out of 1 for each spin, with U = 1 eV on Cr: Cr, majority 0.98 × 3, 0.25 × 2 and minority 0.20 × 2, 0.08 × 3.", "The band gap is indirect, from Γ to A. The least direct gap lies at A."]}, "run_times": {"relaxation_and_ground_state": ["The learned potential PET-OMat, first guess at the structure, which DFT may not use (20 atoms): 10 s on 4 vCPUs (Intel Xeon).", "r²SCAN+U single point, 4 runs (20 atoms, spin-polarised): from 15 s (36 k-points, light settings) to 20 s (36 k-points) on 4 vCPUs (AMD EPYC), summing to 67 s.", "r²SCAN+U single point, 3 runs (40 atoms, spin-polarised, light settings): from 12 s to 14 s (both of those: 16 k-points) on 16 vCPUs (AMD EPYC), summing to 39 s.", "r²SCAN+U relaxation, 3 runs (20 atoms, spin-polarised): from 15 s (36 k-points, 6 steps) to 17 s (108 k-points, 2 steps) on 16 vCPUs (AMD EPYC), summing to 47 s.", "r²SCAN+U single point (20 atoms, 36 k-points, light settings): 17 s on 4 vCPUs (AMD EPYC).", "r²SCAN+U single point (20 atoms, 36 k-points, light settings): 23 s on 16 vCPUs (AMD EPYC).", "r²SCAN+U single point with band energies, 2 runs (20 atoms, 108 k-points, spin-polarised): 12 s (bands at 6 k-points) and 24 s (bands at 49 k-points) on 16 vCPUs (AMD EPYC).", "Together these used 45 vCPU-minutes."]}}